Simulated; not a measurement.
{"series": "The ions of ZrClₙ(NMe2)2, in the gas", "what_changes": "the number of Cl ligands, n", "about": "These values are gathered from the members' own records, and the series may have further members that aren't given here. A pair of members is compared in the methods that have both. The methods disagree on it if two put it in opposite orders, each by more than any stated margin, and it's otherwise too close to tell if one is within that margin. Signs are counted likewise. A percentage is null where the mean size is within the margin. Agreement between methods doesn't show that they're right.", "quantities": [{"quantity": "the vertical ionisation energy, in eV", "methods_and_checks": ["Single points in PySCF, in a triple-zeta basis with diffuse functions (quadruple zeta for CCSD(T)), on ωB97X-D3(BJ) structures, with a shared spin–orbit shift and, unless the value is vertical, zero-point energy. A member may never have been made. The check that follows covers only the members that are marked as within it. On 24 measured vertical ionisation energies of transition metals' compounds (d⁰ and d¹⁰ halides and oxides, metallocenes and two carbonyls), ωB97M-V is off by a mean of 0.22 eV (2.3%), which passes the limit of 5% that was set beforehand, as do its trends."], "members": [{"member": "Zr(NMe2)2", "note": "The methods disagree on the spin of Zr(NMe2)2: the triplet is lower in r²SCAN-D4, by up to 0.03 eV. The relaxed Zr(NMe2)2 is taken as the singlet in every method. In ωB97M-V, Zr(NMe2)2 is a mixture of spins (⟨S²⟩ is 0.52, against 0.00 for a pure singlet), and no energy is corrected for that.", "ωB97M-V": 5.64, "PBE0-D3(BJ)": 5.56, "r²SCAN-D4": 5.54, "B2GP-PLYP-D3(BJ)": 5.6, "CCSD(T)": 5.65}, {"member": "ZrCl(NMe2)2", "ωB97M-V": 6.02, "PBE0-D3(BJ)": 5.98, "r²SCAN-D4": 5.97, "B2GP-PLYP-D3(BJ)": 5.91}, {"member": "ZrCl2(NMe2)2", "ωB97M-V": 8.56, "PBE0-D3(BJ)": 8.38, "r²SCAN-D4": 8.15, "B2GP-PLYP-D3(BJ)": 8.56}], "agreement": {"margin": 0.05, "all methods": {"on_each_member's_sign": {"agree": 3, "disagree": 0}, "on_each_pair's_order": {"agree": 3, "disagree": 0}}, "PBE0-D3(BJ) against ωB97M-V": {"on_each_member's_sign": {"agree": 3, "disagree": 0}, "on_each_pair's_order": {"agree": 3, "disagree": 0}, "mean_difference": -0.1, "mean_absolute_difference_as_percent_of_the_mean_size": 1.5, "mean_absolute_difference_in_changes_between_members_as_percent_of_their_mean_size": 4.8}, "r²SCAN-D4 against ωB97M-V": {"on_each_member's_sign": {"agree": 3, "disagree": 0}, "on_each_pair's_order": {"agree": 3, "disagree": 0}, "mean_difference": -0.187, "mean_absolute_difference_as_percent_of_the_mean_size": 2.8, "mean_absolute_difference_in_changes_between_members_as_percent_of_their_mean_size": 12.3}, "B2GP-PLYP-D3(BJ) against ωB97M-V": {"on_each_member's_sign": {"agree": 3, "disagree": 0}, "on_each_pair's_order": {"agree": 3, "disagree": 0}, "mean_difference": -0.05, "mean_absolute_difference_as_percent_of_the_mean_size": 0.7, "mean_absolute_difference_in_changes_between_members_as_percent_of_their_mean_size": 3.8}}}, {"quantity": "the adiabatic ionisation energy, in eV", "methods_and_checks": ["Single points in PySCF, in a triple-zeta basis with diffuse functions (quadruple zeta for CCSD(T)), on ωB97X-D3(BJ) structures, with a shared spin–orbit shift and, unless the value is vertical, zero-point energy. A member may never have been made. Each ion has the lowest form that any start reached. Other isomers weren't searched for, and may lie lower. The check that follows covers only the members that are marked as within it. On 23 measured adiabatic ionisation energies of transition metals' compounds (small oxides, carbonyls, Cp compounds and three monofluorides), ωB97M-V is off by a mean of 0.22 eV (2.9%), which passes the limit of 5% that was set beforehand, as do its trends."], "members": [{"member": "Zr(NMe2)2", "note": "The methods disagree on the spin of Zr(NMe2)2: the triplet is lower in r²SCAN-D4, by up to 0.03 eV. The relaxed Zr(NMe2)2 is taken as the singlet in every method. In ωB97M-V, Zr(NMe2)2 is a mixture of spins (⟨S²⟩ is 0.52, against 0.00 for a pure singlet), and no energy is corrected for that.", "ωB97M-V": 5.49, "PBE0-D3(BJ)": 5.41, "r²SCAN-D4": 5.42, "B2GP-PLYP-D3(BJ)": 5.33, "CCSD(T)": 5.48}, {"member": "ZrCl(NMe2)2", "ωB97M-V": 5.94, "PBE0-D3(BJ)": 5.91, "r²SCAN-D4": 5.94, "B2GP-PLYP-D3(BJ)": 5.86}, {"member": "ZrCl2(NMe2)2", "ωB97M-V": 7.86, "PBE0-D3(BJ)": 7.63, "r²SCAN-D4": 7.51, "B2GP-PLYP-D3(BJ)": 7.82}], "agreement": {"margin": 0.05, "all methods": {"on_each_member's_sign": {"agree": 3, "disagree": 0}, "on_each_pair's_order": {"agree": 3, "disagree": 0}}, "PBE0-D3(BJ) against ωB97M-V": {"on_each_member's_sign": {"agree": 3, "disagree": 0}, "on_each_pair's_order": {"agree": 3, "disagree": 0}, "mean_difference": -0.113, "mean_absolute_difference_as_percent_of_the_mean_size": 1.8, "mean_absolute_difference_in_changes_between_members_as_percent_of_their_mean_size": 8.4}, "r²SCAN-D4 against ωB97M-V": {"on_each_member's_sign": {"agree": 3, "disagree": 0}, "on_each_pair's_order": {"agree": 3, "disagree": 0}, "mean_difference": -0.14, "mean_absolute_difference_as_percent_of_the_mean_size": 2.2, "mean_absolute_difference_in_changes_between_members_as_percent_of_their_mean_size": 14.8}, "B2GP-PLYP-D3(BJ) against ωB97M-V": {"on_each_member's_sign": {"agree": 3, "disagree": 0}, "on_each_pair's_order": {"agree": 3, "disagree": 0}, "mean_difference": -0.0933, "mean_absolute_difference_as_percent_of_the_mean_size": 1.5, "mean_absolute_difference_in_changes_between_members_as_percent_of_their_mean_size": 5.1}}}, {"quantity": "the adiabatic electron affinity, in eV", "methods_and_checks": ["Single points in PySCF, in a triple-zeta basis with diffuse functions (quadruple zeta for CCSD(T)), on ωB97X-D3(BJ) structures, with a shared spin–orbit shift and, unless the value is vertical, zero-point energy. A member may never have been made. Each ion has the lowest form that any start reached. Other isomers weren't searched for, and may lie lower. The check that follows covers only the members that are marked as within it. On 36 measured adiabatic electron affinities of transition metals' compounds (mostly oxides and carbonyls, with only two halides), ωB97M-V is off by a mean of 0.20 eV (9.8%), which passes the limit of 12% that was set beforehand, as do its trends."], "members": [{"member": "Zr(NMe2)2", "note": "The methods disagree on the spin of Zr(NMe2)2: the triplet is lower in r²SCAN-D4, by up to 0.03 eV. The relaxed Zr(NMe2)2 is taken as the singlet in every method. In ωB97M-V, Zr(NMe2)2 is a mixture of spins (⟨S²⟩ is 0.52, against 0.00 for a pure singlet), and no energy is corrected for that. Its own record has more doubts.", "ωB97M-V": 0.36, "PBE0-D3(BJ)": 0.32, "r²SCAN-D4": 0.31, "B2GP-PLYP-D3(BJ)": 0.32, "CCSD(T)": 0.45}, {"member": "ZrCl(NMe2)2", "ωB97M-V": 0.4, "PBE0-D3(BJ)": 0.28, "r²SCAN-D4": 0.26, "B2GP-PLYP-D3(BJ)": 0.41}, {"member": "ZrCl2(NMe2)2", "ωB97M-V": 0.55, "PBE0-D3(BJ)": 0.54, "r²SCAN-D4": 0.54, "B2GP-PLYP-D3(BJ)": 0.39}], "agreement": {"margin": 0.05, "all methods": {"on_each_member's_sign": {"agree": 3, "disagree": 0}, "on_each_pair's_order": {"agree": 1, "disagree": 0, "too_close_to_tell": 2}}, "PBE0-D3(BJ) against ωB97M-V": {"on_each_member's_sign": {"agree": 3, "disagree": 0}, "on_each_pair's_order": {"agree": 2, "disagree": 0, "too_close_to_tell": 1}, "mean_difference": -0.0567, "mean_absolute_difference_as_percent_of_the_mean_size": 13.0, "mean_absolute_difference_in_changes_between_members_as_percent_of_their_mean_size": 57.9}, "r²SCAN-D4 against ωB97M-V": {"on_each_member's_sign": {"agree": 3, "disagree": 0}, "on_each_pair's_order": {"agree": 2, "disagree": 0, "too_close_to_tell": 1}, "mean_difference": -0.0667, "mean_absolute_difference_as_percent_of_the_mean_size": 15.3, "mean_absolute_difference_in_changes_between_members_as_percent_of_their_mean_size": 68.4}, "B2GP-PLYP-D3(BJ) against ωB97M-V": {"on_each_member's_sign": {"agree": 3, "disagree": 0}, "on_each_pair's_order": {"agree": 1, "disagree": 0, "too_close_to_tell": 2}, "mean_difference": -0.0633, "mean_absolute_difference_as_percent_of_the_mean_size": 16.0, "mean_absolute_difference_in_changes_between_members_as_percent_of_their_mean_size": 89.5}}}, {"quantity": "the peak of the total cross section for ionisation by electrons, in Å²", "methods_and_checks": ["The binary-encounter-Bethe (BEB) model, on PySCF's Hartree–Fock orbitals with its threshold moved to DFT's ionisation energy, or on G₀W₀'s levels from ωB97X-D3(BJ). Both have core potentials beyond Ne. On 1 measured peak cross section of a transition metal's compound, BEB on Hartree–Fock's levels is off by 0.30 Å² (2.0%), but that is too few to judge."], "members": [{"member": "Zr(NMe2)2", "note": "The methods disagree on the spin of Zr(NMe2)2: the triplet is lower in r²SCAN-D4, by up to 0.03 eV. The relaxed Zr(NMe2)2 is taken as the singlet in every method. In ωB97M-V, Zr(NMe2)2 is a mixture of spins (⟨S²⟩ is 0.52, against 0.00 for a pure singlet), and no energy is corrected for that.", "BEB on Hartree–Fock's levels": 21.1, "BEB on G₀W₀'s levels": 24.6}, {"member": "ZrCl(NMe2)2", "BEB on Hartree–Fock's levels": 23.1, "BEB on G₀W₀'s levels": 26.4}, {"member": "ZrCl2(NMe2)2", "BEB on Hartree–Fock's levels": 24.9, "BEB on G₀W₀'s levels": 28.5}], "agreement": {"BEB on G₀W₀'s levels against BEB on Hartree–Fock's levels": {"on_each_member's_sign": {"agree": 3, "disagree": 0}, "on_each_pair's_order": {"agree": 3, "disagree": 0}, "mean_difference": 3.47, "mean_absolute_difference_as_percent_of_the_mean_size": 15.1, "mean_absolute_difference_in_changes_between_members_as_percent_of_their_mean_size": 7.9}}}, {"quantity": "the mean static electronic polarisability, in Å³", "methods_and_checks": ["ωB97M-V without its VV10 term, in PySCF, with all electrons in x2c-TZVPPall and diffuse functions. The polarisability is the electronic part alone, from the dipole in small static fields. The check that follows covers only the members that are marked as within it. On 16 measured polarisabilities (of hydrides, halides, three metallocenes and OsO4), ωB97M-V is off by a mean of 0.31 Å³ (3.6%), which passes the limit of 6% that was set beforehand, as do its trends."], "members": [{"member": "Zr(NMe2)2", "note": "The methods disagree on the spin of Zr(NMe2)2: the triplet is lower in r²SCAN-D4, by up to 0.03 eV. The relaxed Zr(NMe2)2 is taken as the singlet in every method. In ωB97M-V, Zr(NMe2)2 is a mixture of spins (⟨S²⟩ is 0.52, against 0.00 for a pure singlet), and no energy is corrected for that.", "ωB97M-V": 23.5}, {"member": "ZrCl(NMe2)2", "ωB97M-V": 20.6}, {"member": "ZrCl2(NMe2)2", "ωB97M-V": 21.0}]}]}